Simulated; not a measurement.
{"material": "amorphous SiO₂/largely crystalline HfO₂ with an oxide layer of Ga, at 10.9×10¹⁴ cations/cm²", "family": "thinner and thicker dipole layers between amorphous silica and largely crystalline hafnia", "design": {"dopant": "Ga", "codopant": null, "share": 50, "cations": 12}, "added_cations_1e14_per_cm2": {"Ga": 10.88}, "method": "Learned potentials made this structure. NEP89 quenched the two films, and PET-MAD relaxed them, and then, with every mass set to 25 u, melted the middle of the stack at 5000 K, held it at 3200 K for 4.5 ps, cooled it to 1400 K in 9 ps and then to 100 K, and relaxed it. r²SCAN at 500 eV (PAW, Γ point, dipole correction) then relaxed it for up to 12 steps, towards 0.12 eV/Å. Atoms tagged 0 stayed where the potentials put them, and those tagged 2 moved as one body. The undoped stacks' and crystalline oxides' values were calculated beforehand in the DFT code, with the same PAW files. A threshold shift is the vacuum step of a blank, which is the same stack with a layer of HfO₂, less this stack's. The blank's layer has as many cations as this one. What HSE06 adds to the blank is taken from a blank with eight. No cell was tested for whether bonds still join the silica to the hafnia.", "check_against_measurements": "At this dose the method failed its check. With La, Al and Y, mean shifts from the blank were 0.37 V off, where predicting no shift gives 0.29, though the three came out in the measured order. From the stack with no layer, which wasn't the check's zero, they were 0.20 V off. The measured values were interpolated or scaled from other doses, and the other elements and quantities are unchecked at this one. No measured shift was compared for Ga.", "limits": "There is no silicon channel, gate metal or fixed charge, and the layer was put at the interface by hand. The potentials have no explicit long-range electrostatics. PET-MAD's energies favour large dipoles more than r²SCAN's do, so it probably exaggerates differences between layers. The slab's free faces can set its gap. The melt's height is fixed by an assumed volume for each oxide, which the added thickness mostly repeats.", "note": "This is one small glass. Its step scatters from glass to glass by 0.6 to 1.2 V, depending on the layer, so only the mean of many is a prediction. A state's shares are as the DFT code divides it among the atoms, and another division would give other shares.", "zero_of_the_shifts": "The blank only adds HfO₂ to HfO₂, which should shift nothing, yet its vacuum step lies 0.41 ± 0.05 V from that of the stack with no layer, for an unknown cause. So the zero of these shifts is unsure by about that much, and those from the blank were mostly more negative than the measured ones.", "threshold_shift_of_all_cells_V": {"mean": 0.132, "standard_error": 0.076, "cells": 128, "mean_from_the_stack_with_no_layer": 0.542}, "r2SCAN": {"vacuum_step_hafnia_less_silica_eV": -1.155, "slab_gap_eV": 3.783, "highest_filled_state_shares": {"O": 0.95, "Si": 0.01, "Hf": 0.01, "Ga": 0.04}, "lowest_empty_state_shares": {"O": 0.58, "Si": 0.05, "Hf": 0.06, "Ga": 0.31}, "threshold_shift_V": -0.192, "largest_force_left_eV_per_angstrom": 0.049, "dopants": {"Ga": {"effective_coordination_number": 4.19, "oxygen_bond_angstrom": 1.874, "share_of_its_oxygens_on_Si": 0.47, "share_of_its_oxygens_on_Hf": 0.5}}, "Si_O_Si_bridges": 39, "oxygens_on_one_Si": 18, "O_O_bonds": 0}, "HSE06_on_that_structure": {"vacuum_step_hafnia_less_silica_eV": -1.213, "slab_gap_eV": 4.903}, "structure_from_the_learned_potentials": {"cell_angstrom": [10.5, 10.5, 29.0], "elements": "O Si Si Si O O O Si O O O O O O O Si O O Si Si O O Si O O Si O O Si O Si O Si O Si O O O Si O O O O O Si Si O O O Si O O O O Si O O Si O O O O O Si O Si O Si Si Si O O O O Hf O O O Hf Hf O Hf O Hf Hf O O Hf O O O O Hf O O O O Hf Hf O O O Hf O O Hf O O O O Hf O Hf Hf O O Hf Hf Hf O O O O O O O O O Hf O O Hf Hf Hf Hf O O O O Hf O O O O O O O O Ga Ga O Ga O O O Ga O Ga Ga O Ga O O Ga O O Ga O O Ga O Ga Ga O", "tags": "000101011001010100111011011100010111100000010000100101010111101011000101121212111112222212121112122222221121222112121211212212111121221211222111111111111111111111111111111111", "positions_angstrom": [[7.743, 0.365, 5.355], [9.655, 6.299, 7.974], [7.18, 1.645, 6.231], [8.748, 7.36, 10.838], [1.966, 5.513, 5.558], [2.776, 3.992, 9.485], [10.245, 7.582, 7.189], [2.144, 9.04, 10.071], [1.282, 10.291, 10.653], [6.762, 8.245, 5.161], [7.498, 1.3, 7.809], [9.582, 0.865, 10.328], [8.402, 5.485, 7.324], [3.755, 8.326, 13.533], [0.429, 5.288, 7.896], [9.192, 0.001, 11.666], [3.124, 0.401, 6.582], [3.268, 7.054, 7.32], [3.074, 10.117, 16.494], [2.209, 3.604, 10.929], [6.012, 4.466, 10.648], [9.973, 4.476, 5.604], [5.802, 6.061, 10.78], [5.882, 8.043, 15.239], [5.882, 6.712, 7.148], [8.785, 4.232, 15.028], [7.184, 6.986, 10.778], [7.044, 9.894, 9.899], [1.796, 0.036, 7.452], [5.55, 1.588, 6.031], [4.544, 6.226, 7.906], [1.498, 7.596, 10.264], [3.195, 3.532, 7.998], [9.313, 6.885, 9.414], [10.384, 1.672, 14.07], [5.498, 1.289, 10.762], [9.927, 5.475, 14.896], [1.057, 1.199, 8.346], [6.973, 10.341, 8.357], [4.412, 6.795, 5.022], [4.245, 4.676, 7.524], [9.366, 8.758, 5.17], [4.045, 2.17, 8.107], [5.202, 6.431, 12.254], [7.913, 9.271, 5.75], [8.308, 4.665, 5.926], [7.144, 5.593, 5.123], [2.264, 9.379, 8.497], [3.469, 3.046, 11.851], [2.872, 6.86, 5.742], [5.365, 10.351, 7.999], [4.841, 6.486, 9.5], [7.734, 9.245, 7.399], [3.501, 9.14, 10.953], [6.051, 6.814, 5.537], [1.125, 2.418, 10.74], [7.751, 3.126, 5.9], [6.414, 0.088, 11.25], [10.077, 0.518, 12.974], [9.665, 6.437, 11.871], [9.183, 8.887, 11.326], [1.903, 3.441, 6.986], [5.615, 9.488, 12.272], [0.908, 4.65, 6.463], [3.152, 5.756, 18.381], [3.931, 9.547, 12.452], [0.64, 10.018, 6.481], [0.274, 8.526, 5.99], [4.538, 0.976, 7.149], [0.649, 1.104, 9.942], [1.712, 7.989, 5.352], [7.714, 0.437, 12.131], [6.032, 3.552, 16.31], [2.161, 5.782, 22.157], [7.205, 3.952, 18.081], [10.134, 2.286, 21.95], [8.912, 7.701, 19.934], [2.162, 9.282, 22.16], [7.422, 0.635, 18.967], [4.619, 5.738, 19.842], [1.093, 7.266, 13.315], [2.084, 7.509, 18.423], [8.656, 3.964, 16.611], [3.628, 9.281, 23.557], [6.292, 0.538, 22.455], [7.407, 2.289, 22.158], [4.88, 5.787, 21.973], [6.292, 7.536, 22.456], [3.588, 3.017, 18.125], [4.923, 0.535, 23.93], [10.362, 1.028, 15.655], [7.738, 4.038, 23.974], [10.108, 9.359, 19.809], [6.012, 2.61, 13.097], [8.41, 5.315, 19.143], [7.405, 9.287, 22.161], [4.051, 2.994, 14.828], [3.628, 2.28, 23.557], [8.884, 2.286, 23.538], [10.177, 7.536, 23.905], [7.736, 0.539, 23.973], [10.133, 5.785, 21.95], [3.627, 5.781, 23.555], [4.879, 9.286, 21.974], [0.904, 7.533, 20.212], [4.542, 2.356, 19.904], [2.48, 7.53, 23.974], [8.791, 0.463, 20.401], [2.48, 4.031, 23.973], [4.923, 7.532, 23.931], [1.048, 0.531, 22.438], [5.971, 3.954, 20.183], [9.891, 9.663, 16.437], [1.048, 4.031, 22.436], [0.808, 0.491, 20.31], [2.479, 0.53, 23.978], [4.532, 2.22, 16.634], [8.884, 5.785, 23.538], [1.934, 4.146, 18.72], [3.329, 4.043, 20.296], [10.178, 4.033, 23.906], [7.806, 9.878, 15.819], [10.175, 0.536, 23.906], [4.923, 4.035, 23.932], [6.018, 7.474, 20.291], [4.88, 2.288, 21.975], [6.057, 0.487, 20.398], [6.19, 9.379, 18.276], [4.632, 9.387, 19.79], [3.54, 7.683, 19.877], [2.162, 2.28, 22.16], [7.398, 7.09, 18.784], [1.047, 7.532, 22.436], [8.884, 9.285, 23.538], [10.1, 2.099, 19.914], [7.407, 5.786, 22.159], [9.83, 8.247, 15.08], [5.934, 1.974, 18.235], [7.738, 7.536, 23.972], [6.292, 4.037, 22.456], [10.133, 9.286, 21.95], [3.64, 0.565, 19.728], [8.372, 2.465, 18.896], [0.744, 2.391, 18.301], [0.607, 8.944, 17.939], [7.455, 4.806, 14.341], [0.582, 5.864, 18.208], [2.025, 9.531, 15.429], [9.72, 6.999, 13.675], [1.099, 6.513, 11.605], [1.546, 3.999, 16.507], [5.407, 2.977, 11.456], [8.946, 10.062, 18.159], [5.976, 5.675, 18.279], [1.951, 6.931, 16.135], [3.144, 2.139, 13.475], [2.597, 1.164, 16.657], [1.102, 2.226, 16.494], [5.978, 3.715, 14.458], [4.654, 0.127, 16.092], [5.887, 7.693, 13.362], [1.579, 4.82, 11.719], [7.817, 7.513, 13.568], [6.076, 9.492, 16.403], [1.39, 2.246, 14.077], [8.121, 7.384, 17.007], [0.696, 5.604, 16.291], [3.355, 9.104, 17.734], [9.352, 2.918, 14.2], [10.007, 5.998, 19.944], [3.417, 0.415, 13.04], [7.832, 7.97, 15.338], [2.248, 7.906, 14.584], [0.509, 4.08, 20.26]]}, "structure_after_r2SCAN": {"cell_angstrom": [10.5, 10.5, 29.0], "elements": "O Si Si Si O O O Si O O O O O O O Si O O Si Si O O Si O O Si O O Si O Si O Si O Si O O O Si O O O O O Si Si O O O Si O O O O Si O O Si O O O O O Si O Si O Si Si Si O O O O Hf O O O Hf Hf O Hf O Hf Hf O O Hf O O O O Hf O O O O Hf Hf O O O Hf O O Hf O O O O Hf O Hf Hf O O Hf Hf Hf O O O O O O O O O Hf O O Hf Hf Hf Hf O O O O Hf O O O O O O O O Ga Ga O Ga O O O Ga O Ga Ga O Ga O O Ga O O Ga O O Ga O Ga Ga O", "tags": "000101011001010100111011011100010111100000010000100101010111101011000101121212111112222212121112122222221121222112121211212212111121221211222111111111111111111111111111111111", "positions_angstrom": [[7.743, 0.365, 5.355], [9.655, 6.299, 7.974], [7.18, 1.645, 6.231], [8.671, 7.318, 10.811], [1.966, 5.513, 5.558], [2.734, 3.979, 9.468], [10.245, 7.582, 7.189], [2.089, 9.017, 10.055], [1.244, 10.279, 10.643], [6.762, 8.245, 5.161], [7.498, 1.3, 7.809], [9.525, 0.806, 10.267], [8.402, 5.485, 7.324], [3.692, 8.26, 13.486], [0.429, 5.288, 7.896], [9.118, -0.045, 11.611], [3.124, 0.401, 6.582], [3.268, 7.054, 7.32], [2.974, 10.074, 16.365], [2.139, 3.578, 10.895], [5.935, 4.394, 10.573], [9.973, 4.476, 5.604], [5.746, 5.986, 10.752], [5.79, 7.948, 15.175], [5.882, 6.712, 7.148], [8.676, 4.188, 14.914], [7.119, 6.914, 10.744], [7.022, 9.855, 9.886], [1.796, 0.036, 7.452], [5.55, 1.588, 6.031], [4.544, 6.226, 7.906], [1.416, 7.582, 10.213], [3.195, 3.532, 7.998], [9.266, 6.892, 9.389], [10.286, 1.634, 13.984], [5.422, 1.216, 10.718], [9.819, 5.425, 14.784], [1.057, 1.199, 8.346], [6.973, 10.341, 8.357], [4.412, 6.795, 5.022], [4.245, 4.676, 7.524], [9.366, 8.758, 5.17], [4.045, 2.17, 8.107], [5.13, 6.32, 12.224], [7.913, 9.271, 5.75], [8.308, 4.665, 5.926], [7.144, 5.593, 5.123], [2.264, 9.379, 8.497], [3.39, 2.98, 11.789], [2.872, 6.86, 5.742], [5.365, 10.351, 7.999], [4.798, 6.474, 9.496], [7.734, 9.245, 7.399], [3.446, 9.081, 10.93], [6.051, 6.814, 5.537], [1.028, 2.414, 10.714], [7.751, 3.126, 5.9], [6.35, 0.035, 11.226], [10.016, 0.467, 12.899], [9.589, 6.367, 11.807], [9.113, 8.836, 11.308], [1.903, 3.441, 6.986], [5.559, 9.427, 12.232], [0.908, 4.65, 6.463], [3.028, 5.702, 18.258], [3.88, 9.494, 12.423], [0.64, 10.018, 6.481], [0.274, 8.526, 5.99], [4.538, 0.976, 7.149], [0.598, 1.08, 9.923], [1.712, 7.989, 5.352], [7.649, 0.403, 12.099], [5.912, 3.53, 16.219], [2.022, 5.728, 22.018], [7.091, 3.916, 17.969], [9.995, 2.232, 21.811], [8.774, 7.662, 19.809], [2.023, 9.228, 22.021], [7.3, 0.589, 18.844], [4.492, 5.692, 19.703], [1.005, 7.238, 13.234], [1.961, 7.46, 18.285], [8.551, 3.923, 16.496], [3.489, 9.227, 23.418], [6.153, 0.484, 22.316], [7.268, 2.235, 22.019], [4.741, 5.733, 21.834], [6.153, 7.482, 22.317], [3.466, 2.972, 17.996], [4.784, 0.481, 23.791], [10.242, 0.989, 15.558], [7.599, 3.984, 23.835], [9.976, 9.315, 19.676], [5.93, 2.548, 13.034], [8.277, 5.282, 19.023], [7.266, 9.234, 22.021], [3.954, 2.971, 14.73], [3.489, 2.226, 23.418], [8.746, 2.232, 23.399], [10.038, 7.482, 23.766], [7.597, 0.485, 23.834], [9.994, 5.731, 21.811], [3.488, 5.727, 23.416], [4.74, 9.232, 21.835], [0.768, 7.47, 20.075], [4.412, 2.294, 19.772], [2.341, 7.476, 23.834], [8.648, 0.41, 20.282], [2.341, 3.977, 23.834], [4.784, 7.478, 23.791], [0.909, 0.477, 22.299], [5.846, 3.892, 20.03], [9.777, 9.613, 16.326], [0.909, 3.977, 22.296], [0.669, 0.44, 20.167], [2.34, 0.477, 23.839], [4.425, 2.168, 16.53], [8.746, 5.731, 23.399], [1.815, 4.095, 18.598], [3.2, 3.985, 20.17], [10.039, 3.979, 23.767], [7.69, 9.822, 15.694], [10.036, 0.482, 23.767], [4.784, 3.981, 23.792], [5.88, 7.431, 20.162], [4.742, 2.234, 21.835], [5.918, 0.438, 20.258], [6.085, 9.298, 18.152], [4.503, 9.331, 19.658], [3.408, 7.634, 19.741], [2.023, 2.226, 22.02], [7.262, 7.073, 18.657], [0.908, 7.478, 22.296], [8.744, 9.232, 23.399], [9.967, 2.049, 19.777], [7.268, 5.732, 22.019], [9.729, 8.213, 14.959], [5.803, 1.897, 18.094], [7.599, 7.482, 23.833], [6.153, 3.983, 22.317], [9.994, 9.232, 21.811], [3.505, 0.509, 19.592], [8.239, 2.418, 18.773], [0.622, 2.344, 18.171], [0.486, 8.891, 17.81], [7.345, 4.758, 14.228], [0.454, 5.81, 18.083], [1.915, 9.495, 15.307], [9.63, 6.95, 13.594], [1.018, 6.484, 11.542], [1.441, 3.954, 16.381], [5.331, 2.911, 11.392], [8.847, 10.058, 18.03], [5.861, 5.649, 18.152], [1.833, 6.883, 16.041], [3.048, 2.085, 13.406], [2.496, 1.114, 16.548], [1.004, 2.183, 16.372], [5.867, 3.678, 14.374], [4.549, 0.072, 15.959], [5.785, 7.601, 13.314], [1.536, 4.805, 11.686], [7.714, 7.454, 13.47], [5.965, 9.435, 16.282], [1.296, 2.198, 14.004], [8.073, 7.363, 16.909], [0.58, 5.549, 16.18], [3.248, 9.054, 17.598], [9.252, 2.878, 14.086], [9.874, 5.96, 19.806], [3.369, 0.36, 13.013], [7.743, 7.918, 15.237], [2.154, 7.858, 14.504], [0.38, 4.024, 20.128]]}, "run_times": ["melt and quench of 2 cells with the learned potential PET-MAD, 64 runs (174 atoms): 2,351 to 6,699 s each on 4 vCPUs (AMD EPYC, Intel Xeon).", "r²SCAN relaxation, 128 runs (174 atoms): 99 to 1,350 s each on 16 vCPUs (AMD EPYC, Intel Xeon).", "HSE06 single point, 4 runs (174 atoms): 418 to 975 s each on 16 vCPUs (AMD EPYC, Intel Xeon)."]}